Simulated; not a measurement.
{"formula": "SmRh2", "space_group": "Fd-3m", "property": "relaxed structure and ground state", "method": {"name": "r²SCAN0", "program": "our DFT code", "in_general": "The crystal is relaxed with density functional theory in our DFT code, a plane-wave PAW code, using r²SCAN0, a hybrid of r²SCAN with a quarter of exact exchange, with spin. DFT starts from a learned potential's guess (PET-MAD or PET-OMat) where that lies near the starting structure, and from the starting structure too where the guess goes far. A few collinear magnetic orders are tried wherever a moment survives, and the relaxation keeps the starting symmetry unless such an order lowers it. All this is at 0 K, for perfectly ordered crystals, without zero-point energy, spin–orbit coupling, a Hubbard U or long-range dispersion forces. Here r²SCAN relaxes each crystal first and searches its magnetic orders. r²SCAN0 then relaxes it again on a coarser k-mesh, and its energy is corrected to the usual mesh by the change that r²SCAN shows between the two. In HSE06, where we tested it, that leaves an error of about 2 meV per atom in an insulator, and up to 20 in a metal. Where both functionals give a crystal no moments and a gap of over 0.15 eV, and r²SCAN shows that the coarser mesh displaces its structure, that is corrected in the same way.", "caveats": ["Holding 4f in the core can leave false steps in formation energy against La and Lu, which keep it in the valence. We haven't measured them in r²SCAN0. A frozen 4f shell overstates the lanthanides' contraction. In our r²SCAN tests against measured cells, insulators' volumes were typically 2% too large with Pr or Nd and 1 to 2% too small with Dy to Tm, against 0.5% too large with Y, La or Lu.", "Our PAW files hold the 4f electrons of Sm in the core, as those of a trivalent ion, so its 4f moments and levels are left out unless a method treats that shell by name."]}, "notes": ["Sm is calculated as trivalent, with its 4f electrons held in the core, so their moment and levels are left out. Its PAW file is pslibrary's, regenerated by Quantum ESPRESSO 7.5's atomic code with an added f projector that was set by agreement with VASP.", "Holding 4f in the core can leave false steps in formation energy against La and Lu, which keep it in the valence. We haven't measured them in r²SCAN0. A frozen 4f shell overstates the lanthanides' contraction. In our r²SCAN tests against measured cells, insulators' volumes were typically 2% too large with Pr or Nd and 1 to 2% too small with Dy to Tm, against 0.5% too large with Y, La or Lu.", "r²SCAN0 began from r²SCAN's result, and ran on a coarser k-mesh. Its energy is corrected to the usual mesh by the change that r²SCAN shows between the two, which in a metal leaves it uncertain by 5 to 20 meV per atom."], "values": {"volume_Å3_per_atom": 17.58, "density_g_per_cm3": 11.21, "formation_energy_eV_per_atom": -0.894, "band_gap_eV": 0.0, "magnetic_order_without_4f_moments": "none"}, "structure": {"origin_choice": 2, "cell": {"a": 7.5}, "sites": [["Sm", "8a", 0.125, 0.125, 0.125], ["Rh", "16d", 0.5, 0.5, 0.5]], "relaxed_in": "r²SCAN0", "starting_structure": "a measured one from the Crystallography Open Database", "before_relaxation": {"space_group": "Fd-3m", "origin_choice": 2, "cell": {"a": 7.54}, "sites": [["Sm", "8a", 0.125, 0.125, 0.125], ["Rh", "16d", 0.5, 0.5, 0.5]]}}, "measured": ["Measured at an unlisted temperature: a = 7.540 Å (Zeitschrift für Metallkunde 64, 197, 1973; COD 1538084). The relaxed volume is 1.6% smaller."], "notes_on_the_results": {"notes": ["Relaxed SmRh₂: space group Fd-3m, 6 atoms in the primitive cell, 17.58 Å³ per atom, 11.21 g/cm³", "Neighbours: Sm has 12 Rh at 3.11 Å and 4 Sm at 3.25 Å. Rh has 6 Rh at 2.65 Å and 6 Sm at 3.11 Å [icosahedron].", "Formation energy: −0.894 eV per atom, from rhombohedral Sm (space group R-3m, with weak ferrimagnetic 5d moments in r²SCAN0) and fcc Rh (space group Fm-3m).", "Magnetism: no moments. Sm's 4f moment is left out, since its 4f electrons are held in the core. No lower state with moments came from a search in r²SCAN, or from a start with high spins in r²SCAN0.", "r²SCAN had relaxed the crystal to 17.96 Å³ per atom.", "Band gap (r²SCAN0): none, so it is a metal."]}, "run_times": {"this_calculation": ["The learned potential PET-OMat, first guess at the structure, which DFT may not use (6 atoms): 7 s on 4 vCPUs (AMD EPYC).", "Our DFT code, r²SCAN single point, 7 runs (6 atoms): from 4 s (7×7×7 k-mesh, light settings) to 7 s (7×7×7 k-mesh, spin-polarised, light settings) on 4 vCPUs (AMD EPYC), summing to 36 s.", "Our DFT code, r²SCAN relaxation (6 atoms, 7×7×7 k-mesh, 5 steps): 8 s on 4 vCPUs (AMD EPYC).", "Our DFT code, r²SCAN0 single point, 3 runs (6 atoms, 5×5×5 k-mesh): from 29 s to 1.7 min (spin-polarised) on 16 vCPUs (AMD EPYC), summing to 3.1 min.", "Our DFT code, r²SCAN0 relaxation (6 atoms, 5×5×5 k-mesh, 5 steps): 1.9 min on 16 vCPUs (Intel Xeon).", "Together these used 85 vCPU-minutes."]}}